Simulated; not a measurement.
{"formula": "RbTl2UCl8", "space_group": "P2/m", "property": "effective masses", "method": {"name": "r²SCAN+rVV10 without spin–orbit coupling or phonons, as the bare bands' conductivity masses, averaged over each edge's carriers at 300 K", "program": "The DFT code and BoltzTraP2 26.3.1"}, "notes": ["A carrier's mass is the harmonic mean over directions.", "The distance to the next band is the least at one k-point, among the states within 0.1 eV of the edge.", "A density-of-states mass is that of one band with both spins which would hold as many carriers.", "The moments are held in their order, which a real crystal may have lost at 300 K. Another order, even of nearly the same energy, can halve or double a heavy mass.", "Values are capped at 50 mₑ. A heavier mass is only rough, and the interpolation's noise can make it far too light.", "In reality an actinide's 5f bands are much changed by spin–orbit coupling and by correlation, which are left out, so the figures for any edge that is made of them are only a rough guide.", "Coordinates of k are in the reciprocal axes of the conventional cell.", "The remaining notes are on the crystal's structure and ground state.", "A partly filled 5f shell has several states in r²SCAN, and a calculation can end in one that is up to 0.1 eV per atom above the lowest, with another gap and another ranking of the magnetic orders. In our tests against measurement, r²SCAN bound uranium's fluorides and chlorides too strongly, by 0.06 to 0.24 eV per atom, and most at its highest valences.", "The ground state's moments on uranium are the spins alone, without the orbital moments that spin–orbit coupling brings. The real moments on uranium, and their order, may be quite different, or they may vanish.", "r²SCAN puts the filled 5f levels of uranium too high and the empty ones too low, so the real gap may be much wider than r²SCAN's, as it was by 1.5 to 2 eV in our tests of three dioxides.", "r²SCAN+rVV10 can choose the wrong magnetic order, or give one to a crystal that really has none."], "caution": "Some of these results are doubtful; see the notes after them.", "structure": {"cell": {"a": 5.796, "b": 9.689, "c": 7.308, "beta": 106.59}, "sites": [["Rb", "1a", 0, 0, 0], ["Tl", "2l", 0.5, 0.2242, 0.5], ["U", "1b", 0, 0.5, 0], ["Cl", "2m", 0.5729, 0, 0.2611], ["Cl", "2n", 0.4256, 0.5, 0.2091], ["Cl", "4o", 0.0693, 0.3085, 0.7819]], "relaxed_in": "r²SCAN+rVV10", "starting_structure": "a calculated one from the Alexandria database"}, "values": {"electron_mass_mₑ": 17, "electron_masses_by_direction_mₑ": {"at 9° from c": 10, "at 9° from the normal to the bc plane": 15, "along b": "over 50"}, "electron_density_of_states_mass_mₑ": 8.5, "effective_density_of_conduction_states_at_300_K_per_cm3": 6.2e+20, "conduction_bottom_at": "zone-boundary point k = (0.5, 0, 0)", "distance_to_the_next_conduction_band_of_its_spin_eV": 0.0, "distance_to_the_conduction_bottom_of_the_other_spin_eV": 0.29, "hole_mass_mₑ": 8.1, "hole_masses_by_direction_mₑ": {"at 3° from c": 3.7, "along b": 15, "at 3° from the normal to the bc plane": 28}, "hole_density_of_states_mass_mₑ": 9.7, "effective_density_of_valence_states_at_300_K_per_cm3": 7.6e+20, "valence_top_at": "near k = (0.21, 0, −0.35)", "distance_to_the_next_valence_band_of_its_spin_eV": 0.21, "distance_to_the_valence_top_of_the_other_spin_eV": 0.01}, "ground_state": {"method": "r²SCAN+rVV10", "program": "dft", "energy_above_hull_meV_per_atom": 73, "magnetic_order": "ferromagnetic", "kind_of_order_is_decided_in_this_method": false}, "notes_on_the_results": {"notes": ["Electrons, whose edge lies at the zone-boundary point k = (0.5, 0, 0): 10.5 mₑ at 9° from c, 14.6 at 9° from the normal to the bc plane and 91 along b, with a harmonic mean of 17.1. Their density-of-states mass, that of one band with both spins which would hold as many carriers as all their valleys do, is 8.52 mₑ. At the edge's own wavevector, the next band of its spin lies 0.11 eV higher. Among the states within 0.1 eV of the edge, that vertical distance falls to zero. The other spin's edge lies about 0.29 eV higher.", "The remaining notes are on the crystal's structure and ground state.", "The crystal's relaxation moved far from the starting structure.", "The crystal's strongest bonds, judged by their lengths, formed layers before its relaxation, and now form a three-dimensional network.", "The magnetic order is undecided, since the lowest states are too close to rank with confidence."], "on_the_method": {"known_error": "We have no test on magnets or on bands as narrow as its electrons' and holes', whose masses depend strongly on the functional, and whose real carriers often hop as small polarons."}}, "run_times": {"this_property": ["r²SCAN+rVV10 single point with band energies, 5 runs (12 atoms, 96 k-points, spin-polarised): from 15 s (bands at 1 k-point) to 71 s (bands at 320 k-points) on 16 vCPUs (Intel Xeon), summing to 3.7 min.", "BoltzTraP2, band interpolation and Boltzmann transport (12 atoms, 14 bands, 305 irreducible k-points): 6 s on 4 vCPUs (AMD EPYC).", "Together these used 60 vCPU-minutes."]}}